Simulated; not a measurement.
{"formula": "K3Co2Cl2F5", "space_group": "Imm2", "property": "magnetic ground state among collinear orders", "method": {"name": "r²SCAN+U (U = 2.3 eV on Co)", "program": "dft", "known_error": "On oxides and halides with a U in our tests, it told rightly whether a magnet has a net moment or is an antiferromagnet in 158 of 184, missed measured ordered moments by 0.3 μB on average, and gave an order to 10 of 11 that really have none. Its competing phases and elements may have used any of our builds. Put on one zero, their energies agreed within 0.13 meV per atom in nine of ten, but about one magnetic run in fifty ended in another state."}, "notes": ["The moments are spins alone, and a site's is that within a sphere whose radius is about 0.4 of its atom's shortest bond.", "In our tests on five chlorides and bromides, the gap in r²SCAN with a U was up to 1.5 eV too narrow. We have tested no fluoride, whose gap may be several eV too narrow.", "With a U, an order of the d orbitals can distort a crystal far more than it really does."], "caution": "Some of these results are doubtful; see the notes after them.", "structure": {"cell": {"a": 4.181, "b": 23.121, "c": 4.182}, "sites": [["K", "2a", 0, 0, 0], ["K", "4d", 0, 0.1672, 0.0059], ["Co", "4d", 0, 0.4131, 0.0049], ["Cl", "4d", 0, 0.3087, 0.0042], ["F", "2b", 0, 0.5, 0.0097], ["F", "4d", 0, 0.0841, 0.5042], ["F", "4d", 0, 0.4159, 0.505]], "relaxed_in": "r²SCAN+U (U = 2.3 eV on Co)", "starting_structure": "a calculated one from the Alexandria database"}, "values": {"magnetic_order": "antiferromagnetic", "kind_of_order_is_decided_in_this_method": true, "net_moment_μB_per_formula_unit": 0.0, "site_moments_μB": {"Co": [2.61, -2.61]}, "list_of_orders": [{"order": "the ground state's order (spins opposed in all of the Co–Co pairs at 4.03 Å, all at 4.19 Å and half at 8.09 Å)", "energy_meV_per_magnetic_atom": -36}, {"order": "spins opposed in none of the Co–Co pairs at 4.03 Å, all at 4.19 Å and half at 8.09 Å", "energy_meV_per_magnetic_atom": -29}, {"order": "spins opposed in all of the Co–Co pairs at 4.03 Å, half at 4.19 Å and half at 8.09 Å", "energy_meV_per_magnetic_atom": -23}, {"order": "spins opposed in none of the Co–Co pairs at 4.03 Å, half at 4.19 Å and half at 8.09 Å", "energy_meV_per_magnetic_atom": -14.7}, {"order": "parallel spins", "energy_meV_per_magnetic_atom": 0}]}, "ground_state": {"method": "r²SCAN+U", "program": "dft", "energy_above_hull_meV_per_atom": 8}, "notes_on_the_results": {"notes": ["By their coarse meshes of k-points, the list's energies can be several meV off.", "The crystal's structure is within 0.1 Å of space group I4/mmm.", "The crystal's relaxation began in space group I4/mmm with 12 atoms in the primitive cell, and didn't keep that symmetry.", "Spins are opposed in all of the Co–Co pairs at 4.02 Å and in all at 4.18 Å. The pairs that F bridges at over 140° are Co–F–Co at 4.02 Å (179°) and 4.18 Å (176°), all opposed.", "This is the lowest state found from 11 collinear starts. The list's distances and energies, per Co, are from rougher runs with fewer k-points, on the structure relaxed from parallel spins. With the two compared states relaxed and with the full k-points, this state lies 36 meV per Co below parallel spins. The list leaves out further states, from −8.6 up.", "The electrons with a U may settle in several states, and this is the lowest that a search found in this cell. The orbitals with a U have less symmetry than the starting structure, and the atoms were free to follow. A run that starts from free atoms' orbitals, with high parallel spins, ends instead in another insulating state. That lies 30 meV per atom above the lowest state that a search of the orbitals finds, with both on a starting guess that a learned potential had relaxed and DFT hadn't."]}}